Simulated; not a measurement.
{"formula": "Mg5Zn4Ga", "space_group": "P4/mmm", "property": "relaxed structure and formation energy", "method": {"name": "r²SCAN", "program": "dft", "known_error": "On alloys and other crystals with few anions or none in our tests, it missed measured formation enthalpies by 0.05 eV per atom and volumes by 1.5% on average. Its competing phases and elements may have used any of our builds. Put on one zero, their energies agreed within 0.13 meV per atom in nine of ten, but about one magnetic run in fifty ended in another state."}, "notes": ["A learned potential took the relaxation's first steps, and DFT finished it. No distortion of lower symmetry was looked for, except any that an order of spins or orbitals brings, so the crystal may be unstable against one.", "The hull is built from a list of measured and predicted phases of these elements, in the same method. Most of those were relaxed by a learned potential and then loosely by DFT, which in a few left the potential's cell as it was.", "The states at the Fermi level are averaged over about 0.1 eV.", "A label such as Mg1 counts that element's sites, in the structure's order.", "The formation energy is relative to hcp Mg, hcp Zn and α-Ga.", "Our list of phases has no other structure of this formula, so none was compared."], "values": {"formation_energy_eV_per_atom": -0.078, "energy_above_hull_meV_per_atom": 71, "cohesive_energy_eV_per_atom": 1.81, "band_gap_eV": 0.0, "states_at_fermi_level_per_eV_per_atom": 0.29, "unenhanced_sommerfeld_coefficient_mJ_per_K2_per_mol_of_atoms": 0.68, "density_g_per_cm3": 4.26, "volume_Å3_per_atom": 17.63, "magnetic_order": "none", "dimensions_of_bonding": 3, "is_polar": false, "nearest_neighbours_Å": {"Mg–Zn": 2.82, "Mg–Ga": 2.89}, "neighbours": {"Mg1": "8 Zn at 2.83 Å and 6 Mg (4 at 3.25 and 2 at 3.30 Å)", "Mg2": "8 Zn (4 at 2.82 and 4 at 2.83 Å) and 6 Mg (4 at 3.25, 1 at 3.29 and 1 at 3.30 Å)", "Mg3": "4 Zn at 2.84 Å, 4 Ga at 2.89 Å and 5 Mg (4 at 3.25 and 1 at 3.29 Å)", "Zn1": "8 Mg at 2.83 Å and 6 Zn (4 at 3.25, 1 at 3.27 and 1 at 3.32 Å)", "Zn2": "8 Mg (4 at 2.82 and 4 at 2.84 Å) and 5 Zn (4 at 3.25 and 1 at 3.27 Å)", "Ga": "8 Mg at 2.89 Å and 4 Ga at 3.25 Å"}, "shortest_distances_of_other_pairs_Å": {"Zn–Ga": 3.41}, "lowest_mixture_of_other_formulas": [{"formula": "MgZn2", "space_group": "P6_3/mmc", "share_of_atoms": 0.6, "formation_energy_eV_per_atom": -0.165, "structure_is_from": "the Materials Project"}, {"formula": "Mg5Ga2", "space_group": "Ibam", "share_of_atoms": 0.35, "formation_energy_eV_per_atom": -0.142, "structure_is_from": "the Materials Project"}, {"formula": "Mg", "share_of_atoms": 0.05}], "energy_above_that_mixture_meV_per_atom": 71}, "structure": {"cell": {"a": 3.25, "c": 16.689}, "sites": [["Mg", "1a", 0, 0, 0], ["Mg", "2g", 0, 0, 0.198], ["Mg", "2g", 0, 0, 0.3953], ["Zn", "2h", 0.5, 0.5, 0.0995], ["Zn", "2h", 0.5, 0.5, 0.2957], ["Ga", "1d", 0.5, 0.5, 0.5]], "relaxed_in": "r²SCAN", "before_relaxation": {"source": "a calculated one from the Alexandria database", "space_group": "P4/mmm", "cell": {"a": 3.37, "c": 16.076}, "sites": [["Mg", "1a", 0, 0, 0], ["Mg", "2g", 0, 0, 0.196], ["Mg", "2g", 0, 0, 0.3946], ["Zn", "2h", 0.5, 0.5, 0.0978], ["Zn", "2h", 0.5, 0.5, 0.294], ["Ga", "1d", 0.5, 0.5, 0.5]]}}, "notes_on_the_results": {"notes": ["No lower state came from starting with parallel spins."]}, "run_times": {"relaxation_and_ground_state": ["The learned potential PET-MAD, first guess at the structure, which DFT may not use (10 atoms): 12 s on 4 vCPUs (Intel Xeon).", "r²SCAN single point, 5 runs (10 atoms): from 10 s (256 k-points, light settings) to 19 s (256 k-points, spin-polarised, light settings) on 4 vCPUs (AMD EPYC), summing to 75 s.", "r²SCAN relaxation, 2 runs (10 atoms): 13 s (256 k-points, 11 steps) and 15 s (484 k-points, 9 steps) on 16 vCPUs (AMD EPYC).", "r²SCAN single point with band energies (10 atoms, 288 k-points, bands at 141 k-points): 9 s on 16 vCPUs (AMD EPYC).", "Together these used 16 vCPU-minutes."]}}